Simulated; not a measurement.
{"series": "A free film of a compound in the phase monoclinic (P2₁/c) with (-111) faces, 6 layers of cations thick, at its crystal's own lattice, bare, doped with 1 × (2 Sm for the host's cation and 1 O vacancy) in the cell", "what_changes": "the compound", "about": "These values are gathered from the members' own records, and the series may have further members that aren't given here. A pair of members is compared in the methods that have both. The methods disagree on it if two put it in opposite orders, each by more than any stated margin, and it's otherwise too close to tell if one is within that margin. Signs are counted likewise. A percentage is null where the mean size is within the margin. Agreement between methods doesn't show that they're right.", "quantities": [{"quantity": "the segregation energy from the middle to the top layer, in eV for each atom of the first-named dopant", "methods_and_checks": ["Single points, in VASP unless another code is named, on r²SCAN+rVV10 structures that the learned potential PET-MAD searched, at 0 K with static nuclei. One-shot HSE06 is HSE06's energy and levels on r²SCAN+rVV10's orbitals, without self-consistency. Each member is in the lowest form that was found to keep its phase and its dopants' depth, and their sites in those needn't be alike. r²SCAN+rVV10's segregation energies, against 4 estimated from annealed surfaces (Y in ZrO2 and Al2O3, Ca in MgO and Mg in Al2O3): 143% off on average (our mark is 50%), and 3 are too large in size; 4 of 4 have the right sign. This missed our marks. Their trends across dopants, and the solution energies, are unchecked. A search with twice the effort, from another seed, found a lower form, by over 0.05 eV a cell, in 3 of 35 of the dopants' depths that keep their phase. The largest gain was 1.05 eV a cell, or 70% of their mean solution energy."], "members": [{"member": "HfO2", "note": "Its record lists doubts. With the dopants in the second layer, the O vacancy has ended at or partly at the top face, so the values there include its own segregation.", "r²SCAN+rVV10": -1.403, "r²SCAN": -1.382, "PBEsol": -1.295, "LDA": -1.324, "one-shot HSE06": -1.338}, {"member": "ZrO2", "note": "Its record lists doubts. With the dopants in the second layer, the O vacancy has ended at or partly at the top face, so the values there include its own segregation.", "r²SCAN+rVV10": -1.139, "r²SCAN": -1.134, "PBEsol": -1.09, "LDA": -1.114, "one-shot HSE06": -1.143}, {"member": "Hf0.5Zr0.5O2", "note": "Its record lists doubts. With the dopants in the second layer, the O vacancy has ended at or partly at the top face, so the values there include its own segregation.", "r²SCAN+rVV10": -1.265, "r²SCAN": -1.247, "PBEsol": -1.182, "LDA": -1.207, "one-shot HSE06": -1.226}], "agreement": {"margin": 0.03, "all methods": {"on_each_member's_sign": {"agree": 3, "disagree": 0}, "on_each_pair's_order": {"agree": 3, "disagree": 0}}, "r²SCAN against r²SCAN+rVV10": {"on_each_member's_sign": {"agree": 3, "disagree": 0}, "on_each_pair's_order": {"agree": 3, "disagree": 0}, "mean_difference": 0.0147, "mean_absolute_difference_as_percent_of_the_mean_size": 1.2, "mean_absolute_difference_in_changes_between_members_as_percent_of_their_mean_size": 6.1}, "PBEsol against r²SCAN+rVV10": {"on_each_member's_sign": {"agree": 3, "disagree": 0}, "on_each_pair's_order": {"agree": 3, "disagree": 0}, "mean_difference": 0.08, "mean_absolute_difference_as_percent_of_the_mean_size": 6.3, "mean_absolute_difference_in_changes_between_members_as_percent_of_their_mean_size": 22.3}, "LDA against r²SCAN+rVV10": {"on_each_member's_sign": {"agree": 3, "disagree": 0}, "on_each_pair's_order": {"agree": 3, "disagree": 0}, "mean_difference": 0.054, "mean_absolute_difference_as_percent_of_the_mean_size": 4.3, "mean_absolute_difference_in_changes_between_members_as_percent_of_their_mean_size": 20.5}, "one-shot HSE06 against r²SCAN+rVV10": {"on_each_member's_sign": {"agree": 3, "disagree": 0}, "on_each_pair's_order": {"agree": 3, "disagree": 0}, "mean_difference": 0.0333, "mean_absolute_difference_as_percent_of_the_mean_size": 2.8, "mean_absolute_difference_in_changes_between_members_as_percent_of_their_mean_size": 26.1}}}, {"quantity": "the segregation energy from the middle to the second layer, in eV for each atom of the first-named dopant", "methods_and_checks": ["Single points, in VASP unless another code is named, on r²SCAN+rVV10 structures that the learned potential PET-MAD searched, at 0 K with static nuclei. One-shot HSE06 is HSE06's energy and levels on r²SCAN+rVV10's orbitals, without self-consistency. Each member is in the lowest form that was found to keep its phase and its dopants' depth, and their sites in those needn't be alike. r²SCAN+rVV10's segregation energies, against 4 estimated from annealed surfaces (Y in ZrO2 and Al2O3, Ca in MgO and Mg in Al2O3): 143% off on average (our mark is 50%), and 3 are too large in size; 4 of 4 have the right sign. This missed our marks. Their trends across dopants, and the solution energies, are unchecked. A search with twice the effort, from another seed, found a lower form, by over 0.05 eV a cell, in 3 of 35 of the dopants' depths that keep their phase. The largest gain was 1.05 eV a cell, or 70% of their mean solution energy."], "members": [{"member": "HfO2", "note": "Its record lists doubts. With the dopants in the second layer, the O vacancy has ended at or partly at the top face, so the values there include its own segregation.", "r²SCAN+rVV10": -0.522, "r²SCAN": -0.473, "PBEsol": -0.482, "LDA": -0.585, "one-shot HSE06": -0.472}, {"member": "ZrO2", "note": "Its record lists doubts. With the dopants in the second layer, the O vacancy has ended at or partly at the top face, so the values there include its own segregation.", "r²SCAN+rVV10": -0.529, "r²SCAN": -0.491, "PBEsol": -0.506, "LDA": -0.598, "one-shot HSE06": -0.506}, {"member": "Hf0.5Zr0.5O2", "note": "Its record lists doubts. With the dopants in the second layer, the O vacancy has ended at or partly at the top face, so the values there include its own segregation.", "r²SCAN+rVV10": -0.53, "r²SCAN": -0.486, "PBEsol": -0.499, "LDA": -0.601, "one-shot HSE06": -0.492}], "agreement": {"margin": 0.03, "all methods": {"on_each_member's_sign": {"agree": 3, "disagree": 0}, "on_each_pair's_order": {"agree": 0, "disagree": 0, "too_close_to_tell": 3}}, "r²SCAN against r²SCAN+rVV10": {"on_each_member's_sign": {"agree": 3, "disagree": 0}, "on_each_pair's_order": {"agree": 0, "disagree": 0, "too_close_to_tell": 3}, "mean_difference": 0.0437, "mean_absolute_difference_as_percent_of_the_mean_size": 8.3, "mean_absolute_difference_in_changes_between_members_as_percent_of_their_mean_size": null}, "PBEsol against r²SCAN+rVV10": {"on_each_member's_sign": {"agree": 3, "disagree": 0}, "on_each_pair's_order": {"agree": 0, "disagree": 0, "too_close_to_tell": 3}, "mean_difference": 0.0313, "mean_absolute_difference_as_percent_of_the_mean_size": 5.9, "mean_absolute_difference_in_changes_between_members_as_percent_of_their_mean_size": null}, "LDA against r²SCAN+rVV10": {"on_each_member's_sign": {"agree": 3, "disagree": 0}, "on_each_pair's_order": {"agree": 0, "disagree": 0, "too_close_to_tell": 3}, "mean_difference": -0.0677, "mean_absolute_difference_as_percent_of_the_mean_size": 12.8, "mean_absolute_difference_in_changes_between_members_as_percent_of_their_mean_size": null}, "one-shot HSE06 against r²SCAN+rVV10": {"on_each_member's_sign": {"agree": 3, "disagree": 0}, "on_each_pair's_order": {"agree": 0, "disagree": 0, "too_close_to_tell": 3}, "mean_difference": 0.037, "mean_absolute_difference_as_percent_of_the_mean_size": 7.0, "mean_absolute_difference_in_changes_between_members_as_percent_of_their_mean_size": null}}}, {"quantity": "the segregation energy from the second to the top layer, in eV for each atom of the first-named dopant", "methods_and_checks": ["Single points, in VASP unless another code is named, on r²SCAN+rVV10 structures that the learned potential PET-MAD searched, at 0 K with static nuclei. One-shot HSE06 is HSE06's energy and levels on r²SCAN+rVV10's orbitals, without self-consistency. Each member is in the lowest form that was found to keep its phase and its dopants' depth, and their sites in those needn't be alike. r²SCAN+rVV10's segregation energies, against 4 estimated from annealed surfaces (Y in ZrO2 and Al2O3, Ca in MgO and Mg in Al2O3): 143% off on average (our mark is 50%), and 3 are too large in size; 4 of 4 have the right sign. This missed our marks. Their trends across dopants, and the solution energies, are unchecked. A search with twice the effort, from another seed, found a lower form, by over 0.05 eV a cell, in 3 of 35 of the dopants' depths that keep their phase. The largest gain was 1.05 eV a cell, or 70% of their mean solution energy."], "members": [{"member": "HfO2", "note": "Its record lists doubts. With the dopants in the second layer, the O vacancy has ended at or partly at the top face, so the values there include its own segregation.", "r²SCAN+rVV10": -0.881, "r²SCAN": -0.908, "PBEsol": -0.813, "LDA": -0.738, "one-shot HSE06": -0.866}, {"member": "ZrO2", "note": "Its record lists doubts. With the dopants in the second layer, the O vacancy has ended at or partly at the top face, so the values there include its own segregation.", "r²SCAN+rVV10": -0.61, "r²SCAN": -0.642, "PBEsol": -0.584, "LDA": -0.517, "one-shot HSE06": -0.637}, {"member": "Hf0.5Zr0.5O2", "note": "Its record lists doubts. With the dopants in the second layer, the O vacancy has ended at or partly at the top face, so the values there include its own segregation.", "r²SCAN+rVV10": -0.735, "r²SCAN": -0.761, "PBEsol": -0.683, "LDA": -0.606, "one-shot HSE06": -0.734}], "agreement": {"margin": 0.03, "all methods": {"on_each_member's_sign": {"agree": 3, "disagree": 0}, "on_each_pair's_order": {"agree": 3, "disagree": 0}}, "r²SCAN against r²SCAN+rVV10": {"on_each_member's_sign": {"agree": 3, "disagree": 0}, "on_each_pair's_order": {"agree": 3, "disagree": 0}, "mean_difference": -0.0283, "mean_absolute_difference_as_percent_of_the_mean_size": 3.8, "mean_absolute_difference_in_changes_between_members_as_percent_of_their_mean_size": 2.2}, "PBEsol against r²SCAN+rVV10": {"on_each_member's_sign": {"agree": 3, "disagree": 0}, "on_each_pair's_order": {"agree": 3, "disagree": 0}, "mean_difference": 0.0487, "mean_absolute_difference_as_percent_of_the_mean_size": 6.6, "mean_absolute_difference_in_changes_between_members_as_percent_of_their_mean_size": 15.5}, "LDA against r²SCAN+rVV10": {"on_each_member's_sign": {"agree": 3, "disagree": 0}, "on_each_pair's_order": {"agree": 3, "disagree": 0}, "mean_difference": 0.122, "mean_absolute_difference_as_percent_of_the_mean_size": 16.4, "mean_absolute_difference_in_changes_between_members_as_percent_of_their_mean_size": 18.5}, "one-shot HSE06 against r²SCAN+rVV10": {"on_each_member's_sign": {"agree": 3, "disagree": 0}, "on_each_pair's_order": {"agree": 3, "disagree": 0}, "mean_difference": -0.00367, "mean_absolute_difference_as_percent_of_the_mean_size": 1.9, "mean_absolute_difference_in_changes_between_members_as_percent_of_their_mean_size": 15.5}}}, {"quantity": "the solution energy in the middle, against the dopants' and the host's own compounds, in eV for each atom of the first-named dopant", "methods_and_checks": ["Single points, in VASP unless another code is named, on r²SCAN+rVV10 structures that the learned potential PET-MAD searched, at 0 K with static nuclei. One-shot HSE06 is HSE06's energy and levels on r²SCAN+rVV10's orbitals, without self-consistency. Each member is in the lowest form that was found to keep its phase and its dopants' depth, and their sites in those needn't be alike. r²SCAN+rVV10's segregation energies, against 4 estimated from annealed surfaces (Y in ZrO2 and Al2O3, Ca in MgO and Mg in Al2O3): 143% off on average (our mark is 50%), and 3 are too large in size; 4 of 4 have the right sign. This missed our marks. Their trends across dopants, and the solution energies, are unchecked. A search with twice the effort, from another seed, found a lower form, by over 0.05 eV a cell, in 3 of 35 of the dopants' depths that keep their phase. The largest gain was 1.05 eV a cell, or 70% of their mean solution energy."], "members": [{"member": "HfO2", "note": "Its record lists doubts. With the dopants in the second layer, the O vacancy has ended at or partly at the top face, so the values there include its own segregation.", "r²SCAN+rVV10": 0.891, "r²SCAN": 0.918, "PBEsol": 0.838, "LDA": 0.764, "one-shot HSE06": 0.865}, {"member": "ZrO2", "note": "Its record lists doubts. With the dopants in the second layer, the O vacancy has ended at or partly at the top face, so the values there include its own segregation.", "r²SCAN+rVV10": 0.715, "r²SCAN": 0.75, "PBEsol": 0.678, "LDA": 0.609, "one-shot HSE06": 0.719}, {"member": "Hf0.5Zr0.5O2", "note": "Its record lists doubts. With the dopants in the second layer, the O vacancy has ended at or partly at the top face, so the values there include its own segregation.", "r²SCAN+rVV10": 0.788, "r²SCAN": 0.821, "PBEsol": 0.739, "LDA": 0.666, "one-shot HSE06": 0.78}], "agreement": {"margin": 0.03, "all methods": {"on_each_member's_sign": {"agree": 3, "disagree": 0}, "on_each_pair's_order": {"agree": 3, "disagree": 0}}, "r²SCAN against r²SCAN+rVV10": {"on_each_member's_sign": {"agree": 3, "disagree": 0}, "on_each_pair's_order": {"agree": 3, "disagree": 0}, "mean_difference": 0.0317, "mean_absolute_difference_as_percent_of_the_mean_size": 4.0, "mean_absolute_difference_in_changes_between_members_as_percent_of_their_mean_size": 4.5}, "PBEsol against r²SCAN+rVV10": {"on_each_member's_sign": {"agree": 3, "disagree": 0}, "on_each_pair's_order": {"agree": 3, "disagree": 0}, "mean_difference": -0.0463, "mean_absolute_difference_as_percent_of_the_mean_size": 5.8, "mean_absolute_difference_in_changes_between_members_as_percent_of_their_mean_size": 9.1}, "LDA against r²SCAN+rVV10": {"on_each_member's_sign": {"agree": 3, "disagree": 0}, "on_each_pair's_order": {"agree": 3, "disagree": 0}, "mean_difference": -0.118, "mean_absolute_difference_as_percent_of_the_mean_size": 14.8, "mean_absolute_difference_in_changes_between_members_as_percent_of_their_mean_size": 11.9}, "one-shot HSE06 against r²SCAN+rVV10": {"on_each_member's_sign": {"agree": 3, "disagree": 0}, "on_each_pair's_order": {"agree": 3, "disagree": 0}, "mean_difference": -0.01, "mean_absolute_difference_as_percent_of_the_mean_size": 1.6, "mean_absolute_difference_in_changes_between_members_as_percent_of_their_mean_size": 17.0}}}, {"quantity": "the solution energy in the top layer, against the dopants' and the host's own compounds, in eV for each atom of the first-named dopant", "methods_and_checks": ["Single points, in VASP unless another code is named, on r²SCAN+rVV10 structures that the learned potential PET-MAD searched, at 0 K with static nuclei. One-shot HSE06 is HSE06's energy and levels on r²SCAN+rVV10's orbitals, without self-consistency. Each member is in the lowest form that was found to keep its phase and its dopants' depth, and their sites in those needn't be alike. r²SCAN+rVV10's segregation energies, against 4 estimated from annealed surfaces (Y in ZrO2 and Al2O3, Ca in MgO and Mg in Al2O3): 143% off on average (our mark is 50%), and 3 are too large in size; 4 of 4 have the right sign. This missed our marks. Their trends across dopants, and the solution energies, are unchecked. A search with twice the effort, from another seed, found a lower form, by over 0.05 eV a cell, in 3 of 35 of the dopants' depths that keep their phase. The largest gain was 1.05 eV a cell, or 70% of their mean solution energy."], "members": [{"member": "HfO2", "note": "Its record lists doubts. With the dopants in the second layer, the O vacancy has ended at or partly at the top face, so the values there include its own segregation.", "r²SCAN+rVV10": -0.512, "r²SCAN": -0.464, "PBEsol": -0.458, "LDA": -0.56, "one-shot HSE06": -0.472}, {"member": "ZrO2", "note": "Its record lists doubts. With the dopants in the second layer, the O vacancy has ended at or partly at the top face, so the values there include its own segregation.", "r²SCAN+rVV10": -0.425, "r²SCAN": -0.384, "PBEsol": -0.412, "LDA": -0.506, "one-shot HSE06": -0.423}, {"member": "Hf0.5Zr0.5O2", "note": "Its record lists doubts. With the dopants in the second layer, the O vacancy has ended at or partly at the top face, so the values there include its own segregation.", "r²SCAN+rVV10": -0.476, "r²SCAN": -0.425, "PBEsol": -0.443, "LDA": -0.541, "one-shot HSE06": -0.446}], "agreement": {"margin": 0.03, "all methods": {"on_each_member's_sign": {"agree": 3, "disagree": 0}, "on_each_pair's_order": {"agree": 1, "disagree": 0, "too_close_to_tell": 2}}, "r²SCAN against r²SCAN+rVV10": {"on_each_member's_sign": {"agree": 3, "disagree": 0}, "on_each_pair's_order": {"agree": 3, "disagree": 0}, "mean_difference": 0.0467, "mean_absolute_difference_as_percent_of_the_mean_size": 9.9, "mean_absolute_difference_in_changes_between_members_as_percent_of_their_mean_size": 11.5}, "PBEsol against r²SCAN+rVV10": {"on_each_member's_sign": {"agree": 3, "disagree": 0}, "on_each_pair's_order": {"agree": 2, "disagree": 0, "too_close_to_tell": 1}, "mean_difference": 0.0333, "mean_absolute_difference_as_percent_of_the_mean_size": 7.1, "mean_absolute_difference_in_changes_between_members_as_percent_of_their_mean_size": 47.1}, "LDA against r²SCAN+rVV10": {"on_each_member's_sign": {"agree": 3, "disagree": 0}, "on_each_pair's_order": {"agree": 2, "disagree": 0, "too_close_to_tell": 1}, "mean_difference": -0.0647, "mean_absolute_difference_as_percent_of_the_mean_size": 13.7, "mean_absolute_difference_in_changes_between_members_as_percent_of_their_mean_size": 37.9}, "one-shot HSE06 against r²SCAN+rVV10": {"on_each_member's_sign": {"agree": 3, "disagree": 0}, "on_each_pair's_order": {"agree": 1, "disagree": 0, "too_close_to_tell": 2}, "mean_difference": 0.024, "mean_absolute_difference_as_percent_of_the_mean_size": 5.1, "mean_absolute_difference_in_changes_between_members_as_percent_of_their_mean_size": 43.7}}}, {"quantity": "the change in the top's vacuum level over the bottom's, with the dopants in the top layer, in eV", "methods_and_checks": ["Single points, in VASP unless another code is named, on r²SCAN+rVV10 structures that the learned potential PET-MAD searched, at 0 K with static nuclei. One-shot HSE06 is HSE06's energy and levels on r²SCAN+rVV10's orbitals, without self-consistency. Each member is in the lowest form that was found to keep its phase and its dopants' depth, and their sites in those needn't be alike. It hasn't been checked against measurements. A search with twice the effort, from another seed, found a lower form, by over 0.05 eV a cell, in 3 of 35 of the dopants' depths that keep their phase. The largest gain was 1.05 eV a cell, or 70% of their mean solution energy. A doped film often has several nearly tied forms, and which is lowest can change the vacuum's step by 1 eV, or as much as its whole size."], "members": [{"member": "HfO2", "note": "Its record lists doubts. With the dopants in the second layer, the O vacancy has ended at or partly at the top face, so the values there include its own segregation.", "r²SCAN+rVV10": -1.3, "r²SCAN": -1.3, "PBEsol": -1.25, "LDA": -1.27}, {"member": "ZrO2", "note": "Its record lists doubts. With the dopants in the second layer, the O vacancy has ended at or partly at the top face, so the values there include its own segregation.", "r²SCAN+rVV10": -1.17, "r²SCAN": -1.18, "PBEsol": -1.14, "LDA": -1.13}, {"member": "Hf0.5Zr0.5O2", "note": "Its record lists doubts. With the dopants in the second layer, the O vacancy has ended at or partly at the top face, so the values there include its own segregation.", "r²SCAN+rVV10": -1.25, "r²SCAN": -1.25, "PBEsol": -1.21, "LDA": -1.21}], "agreement": {"margin": 0.05, "all methods": {"on_each_member's_sign": {"agree": 3, "disagree": 0}, "on_each_pair's_order": {"agree": 2, "disagree": 0, "too_close_to_tell": 1}}, "r²SCAN against r²SCAN+rVV10": {"on_each_member's_sign": {"agree": 3, "disagree": 0}, "on_each_pair's_order": {"agree": 2, "disagree": 0, "too_close_to_tell": 1}, "mean_difference": -0.00333, "mean_absolute_difference_as_percent_of_the_mean_size": 0.3, "mean_absolute_difference_in_changes_between_members_as_percent_of_their_mean_size": 7.7}, "PBEsol against r²SCAN+rVV10": {"on_each_member's_sign": {"agree": 3, "disagree": 0}, "on_each_pair's_order": {"agree": 2, "disagree": 0, "too_close_to_tell": 1}, "mean_difference": 0.04, "mean_absolute_difference_as_percent_of_the_mean_size": 3.2, "mean_absolute_difference_in_changes_between_members_as_percent_of_their_mean_size": 15.4}, "LDA against r²SCAN+rVV10": {"on_each_member's_sign": {"agree": 3, "disagree": 0}, "on_each_pair's_order": {"agree": 2, "disagree": 0, "too_close_to_tell": 1}, "mean_difference": 0.0367, "mean_absolute_difference_as_percent_of_the_mean_size": 3.0, "mean_absolute_difference_in_changes_between_members_as_percent_of_their_mean_size": 7.7}}}]}